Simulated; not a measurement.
{"formula": "CaScCu2Ga2", "space_group": "P-3m1", "property": "orbital make-up of the electronic states", "method": {"name": "r²SCAN, with Löwdin's projections of the states", "program": "our DFT code", "known_error": "In our tests on 61 crystals, our DFT code and VASP agreed within 0.05 eV on a centre and 1 point on a share nine times in ten, but another choice of orbitals often changes a share by 10 to 60% of itself, and typically moves a centre by 0.1 eV, or by 0.3 for an early metal's d and 0.7 for a metal's p."}, "notes": ["Our DFT code projects the states on free atoms' orbitals, made orthogonal by Löwdin's method, and our own script averages over energy, so counts and shares are approximate.", "A shell's centre is the mean energy of the middle 80% of its filled states, over all its element's atoms, and its marks are the means around their 10% and 90% points. Its count includes its share of the bonds, so a formally empty shell has one too.", "Energies are from the Fermi level, and states are counted down to −12 eV, or −17 for Sc 3d, Ga 4s and Ga 4p. A shell may have gaps between its marks, so its centre is a mean and needn't be a level. Weight in a distant band can pull a mark far out, and the centre too.", "Densities of states are of both spins, and are converged to about 5%, except beside narrow peaks and in dips. Those at the Fermi level are averaged over about 0.1 eV, so beside a steep edge they take in its tail.", "The rest of the states lies in shells that aren't named, such as most elements' outer s, or in no orbital, as between the atoms. Most metals' empty p shells aren't projected on, so their neighbours' counts and shares take in part of that weight.", "The empty d shell of Ca is projected on for the shares, and not for the counts.", "The d shells of Ca and Sc are wide enough to take in part of the neighbours' states, so their weight in the filled states and at the Fermi level can be too high."], "structure": {"cell": {"a": 4.301, "c": 6.926}, "sites": [["Ca", "1a", 0, 0, 0], ["Sc", "1b", 0, 0, 0.5], ["Cu", "2d", "1/3", "2/3", 0.3081], ["Ga", "2d", "1/3", "2/3", 0.7011]], "relaxed_in": "r²SCAN", "starting_structure": "a calculated one from the Alexandria database"}, "values": {"filled_shells": {"Sc 3d": {"electrons_per_atom": 2.0, "centre_eV": -1.98, "lower_mark_eV": -5.7, "upper_mark_eV": -0.2}, "Cu 3d": {"electrons_per_atom": 9.7, "centre_eV": -3.16, "lower_mark_eV": -3.7, "upper_mark_eV": -2.5}, "Ga 4s": {"electrons_per_atom": 1.4, "centre_eV": -6.31, "lower_mark_eV": -8.1, "upper_mark_eV": -2.2}, "Ga 4p": {"electrons_per_atom": 2.9, "centre_eV": -2.06, "lower_mark_eV": -4.8, "upper_mark_eV": -0.4}}, "states_at_the_fermi_level_per_eV_per_atom": 0.38, "mean_states_per_eV_per_atom_in_ranges_from_the_fermi_level": {"−1.5 to 0 eV": 0.56, "−0.3 to 0 eV": 0.51, "0 to 0.3 eV": 0.36, "0 to 1.5 eV": 0.39}, "shares_at_the_fermi_level_percent": {"Ga 4p": 44, "Sc 3d": 25, "Ca 3d": 13, "Cu 3d": 9, "Ga 4s": 1, "the rest": 8}, "states_at_the_fermi_level_per_eV_per_atom_of_its_element": {"Ca 3d": 0.3, "Sc 3d": 0.58, "Cu 3d": 0.098, "Ga 4s": 0.012, "Ga 4p": 0.5}}, "ground_state": {"method": "r²SCAN", "program": "our DFT code", "energy_above_hull_meV_per_atom": 0, "magnetic_order": "none"}, "notes_on_the_results": {"notes": ["Within 1.5 eV of the Fermi level the density of states, per eV and atom and averaged over about 0.1 eV, is highest (0.78) at −0.60 eV. It stays above half of that from −1.28 to −0.03 eV. Within 1.5 eV of the Fermi level it is lowest (0.31) at +0.55 eV."]}, "run_times": {"this_property": ["Our DFT code, r²SCAN single point with density of states, 2 runs (6 atoms, 500 k-points, 3,240-point k-mesh for the density of states): 10 to 13 s each on 16 vCPUs (AMD EPYC).", "Of these, the runs added for the analysis of the shells (methods run: r²SCAN) used 2.7 vCPU-minutes.", "Of these, the runs added for the analysis of the Fermi level (methods run: r²SCAN) used 3.5 vCPU-minutes.", "A calculation may also rest on runs that weren't added for it."]}}